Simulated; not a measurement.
{"series": "Sn on P's site in different crystals, at a charge of −1, as a scatterer of heat", "what_changes": "the host, in order of its own conductivity", "about": "These values are gathered from the members' own records, and the series may have further members that aren't given here. A pair of members is compared in the methods that have both. The methods disagree on it if two put it in opposite orders, each by more than any stated margin, and it's otherwise too close to tell if one is within that margin. Signs are counted likewise. A percentage is null where the mean size is within the margin. Agreement between methods doesn't show that they're right.", "quantities": [{"quantity": "the thermal resistivity that 1e20 defects per cm³ add at 300 K, in m K/kW", "methods_and_checks": ["Each value is from VASP's force constants in that method, our T-matrix for one defect, and phono3py's Boltzmann equation, with our own sum over the three lowest branches. HSE06 and PBEsol take part of their force constants from r²SCAN, so the three aren't independent. Scattering by free carriers is left out, and for dopants that give them the measured added resistivity is typically four times r²SCAN's. For other impurities r²SCAN's is typically off by a factor of 1.6, either way. Both missed our pass mark of 1.5. Defects nearly always lower the conductivity, so the tally of signs says little here."], "members": [{"member": "InP", "r²SCAN": 23.1, "HSE06": 21.0, "PBEsol": 26.5}, {"member": "GaP", "r²SCAN": 16.0, "HSE06": 15.3, "PBEsol": 16.4}, {"member": "AlP", "r²SCAN": 13.3, "HSE06": 13.3, "PBEsol": 14.6}, {"member": "BP", "r²SCAN": 4.79, "HSE06": 4.49, "PBEsol": 4.78}], "agreement": {"all methods": {"on_each_member's_sign": {"agree": 4, "disagree": 0}, "on_each_pair's_order": {"agree": 6, "disagree": 0}}, "HSE06 against r²SCAN": {"on_each_member's_sign": {"agree": 4, "disagree": 0}, "on_each_pair's_order": {"agree": 6, "disagree": 0}, "mean_difference": -0.775, "mean_absolute_difference_as_percent_of_the_mean_size": 5.4, "mean_absolute_difference_in_changes_between_members_as_percent_of_their_mean_size": 11.6}, "PBEsol against r²SCAN": {"on_each_member's_sign": {"agree": 4, "disagree": 0}, "on_each_pair's_order": {"agree": 6, "disagree": 0}, "mean_difference": 1.27, "mean_absolute_difference_as_percent_of_the_mean_size": 8.9, "mean_absolute_difference_in_changes_between_members_as_percent_of_their_mean_size": 19.3}}}, {"quantity": "the fall in the conductivity, as a mean over directions, at 300 K with 1e20 defects per cm³, in per cent", "methods_and_checks": ["Each value is from VASP's force constants in that method, our T-matrix for one defect, and phono3py's Boltzmann equation, with our own sum over the three lowest branches. HSE06 and PBEsol take part of their force constants from r²SCAN, so the three aren't independent. Scattering by free carriers is left out, and for dopants that give them the measured added resistivity is typically four times r²SCAN's. For other impurities r²SCAN's is typically off by a factor of 1.6, either way. Both missed our pass mark of 1.5. Defects nearly always lower the conductivity, so the tally of signs says little here."], "members": [{"member": "InP", "r²SCAN": 59.5, "HSE06": 59.5, "PBEsol": 58.2}, {"member": "GaP", "r²SCAN": 62.1, "HSE06": 63.3, "PBEsol": 61.8}, {"member": "AlP", "r²SCAN": 58.8, "HSE06": 58.7, "PBEsol": 55.2}, {"member": "BP", "r²SCAN": 68.4, "HSE06": 69.7, "PBEsol": 69.4}], "agreement": {"margin": 1.0, "all methods": {"on_each_member's_sign": {"agree": 4, "disagree": 0}, "on_each_pair's_order": {"agree": 5, "disagree": 0, "too_close_to_tell": 1}}, "HSE06 against r²SCAN": {"on_each_member's_sign": {"agree": 4, "disagree": 0}, "on_each_pair's_order": {"agree": 5, "disagree": 0, "too_close_to_tell": 1}, "mean_difference": 0.6, "mean_absolute_difference_as_percent_of_the_mean_size": 1.0, "mean_absolute_difference_in_changes_between_members_as_percent_of_their_mean_size": 17.2}, "PBEsol against r²SCAN": {"on_each_member's_sign": {"agree": 4, "disagree": 0}, "on_each_pair's_order": {"agree": 5, "disagree": 0, "too_close_to_tell": 1}, "mean_difference": -1.05, "mean_absolute_difference_as_percent_of_the_mean_size": 2.5, "mean_absolute_difference_in_changes_between_members_as_percent_of_their_mean_size": 47.1}}}, {"quantity": "the guest's mean stiffness against being moved alone, as a change in per cent from that of the atom that it replaces", "methods_and_checks": ["Each value is from VASP's force constants in that method, our T-matrix for one defect, and phono3py's Boltzmann equation, with our own sum over the three lowest branches. HSE06 and PBEsol take part of their force constants from r²SCAN, so the three aren't independent. Scattering by free carriers is left out, and for dopants that give them the measured added resistivity is typically four times r²SCAN's. For other impurities r²SCAN's is typically off by a factor of 1.6, either way. Both missed our pass mark of 1.5."], "members": [{"member": "InP", "r²SCAN": 7.0, "HSE06": 6.0, "PBEsol": 5.0}, {"member": "GaP", "r²SCAN": 5.0, "HSE06": 3.0, "PBEsol": 3.0}, {"member": "AlP", "r²SCAN": 0.0, "HSE06": -1.0, "PBEsol": -2.0}, {"member": "BP", "r²SCAN": -10.0, "HSE06": -12.0, "PBEsol": -11.0}], "agreement": {"margin": 2.0, "all methods": {"on_each_member's_sign": {"agree": 3, "disagree": 0, "too_close_to_tell": 1}, "on_each_pair's_order": {"agree": 5, "disagree": 0, "too_close_to_tell": 1}}, "HSE06 against r²SCAN": {"on_each_member's_sign": {"agree": 3, "disagree": 0, "too_close_to_tell": 1}, "on_each_pair's_order": {"agree": 5, "disagree": 0, "too_close_to_tell": 1}, "mean_difference": -1.5, "mean_absolute_difference_as_percent_of_the_mean_size": 27.3, "mean_absolute_difference_in_changes_between_members_as_percent_of_their_mean_size": 7.1}, "PBEsol against r²SCAN": {"on_each_member's_sign": {"agree": 3, "disagree": 0, "too_close_to_tell": 1}, "on_each_pair's_order": {"agree": 5, "disagree": 0, "too_close_to_tell": 1}, "mean_difference": -1.75, "mean_absolute_difference_as_percent_of_the_mean_size": 31.8, "mean_absolute_difference_in_changes_between_members_as_percent_of_their_mean_size": 5.4}}}]}